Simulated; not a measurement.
{"material": "amorphous P₀.₆Hf₀.₄O₂.₃ on 4H-SiC", "family": "amorphous insulators on GaN and silicon carbide", "design": {"channel": "4H-SiC", "host": "P", "guest": "Hf", "share": 0.4, "nitrogen": 0}, "what": "one cell of amorphous P₀.₆Hf₀.₄O₂.₃", "formula": "Hf12O69P18", "method": "Quenched from the melt with the learned potential PET-MAD, which also gave the vibrations, and relaxed with its cell in r²SCAN (our DFT code). The gap with vibrations is from one snapshot, so its difference from the gap at rest is noisy. A gap is at Γ. It passes over one filled level for every 20 anions, and up to as many empty ones that are spread over fewer than ten atoms. The optical permittivity is from r²SCAN in VASP.", "check_against_measurements": {"summary": "Barriers for holes were compared with 18 photoemission values from three groups, mostly of simple oxides on GaN. A change of insulator within one group's values was 0.63 eV off, against 1.03 eV for predicting no change, but among the metal oxides alone it was hardly better than predicting no change. Barriers for electrons failed the same check (1.6 eV off, no better than no change), and oxynitrides, the interface's own dipole and the other properties are unchecked.", "properties": {"barrier for holes": {"bar": "missed, with an error in a change of 0.63 eV, where 0.5 was allowed and predicting no change gives 1.03", "least_change_taken_as_resolved": "0.65 eV"}}, "failed": {"barrier for electrons": "an error in a change of 1.63 eV, against a bar of 0.50 and 1.60 for predicting no change"}}, "known_limit": "Against 12 measured cases on GaN and SiC, ten of this method's conduction edges were within about 0.8 eV, as often high as low. MgO's was about 3 eV too low, and that of an oxide of Al and Ti 1.5 eV too high. So a change in the barrier for electrons between insulators was no better than predicting none.", "caveats": ["By our own rule, a cell is partly crystallised if its cations' strongest Bragg peak is over half a perfect crystal's. Glassy ones have 0.15 to 0.4 of it, and some lie between.", "The hybrid's gaps of these glasses can miss those of real films by about 2 eV either way. Silica's is 9.9 eV against a measured 8.9 (Afanas'ev and Stesmans, 2000), and MgO's barriers on GaN are 2.3 eV for holes and 0.1 for electrons, against a measured 1.2 and 2.8 (Supardan and colleagues, 2019)."], "quench_ps": 14.7, "partly_crystallised": false, "density_g_cm3": 4.268, "optical_permittivity_zz": 2.588, "gap_ev": {"r2scan": 5.667, "hse06": 6.893, "dielectric_dependent_pbe0": 9.09, "dielectric_dependent_pbe0_with_vibrations": 8.825}, "cations": {"Hf": {"anions_around": 6.0, "median_bond_angstrom": 2.08}, "P": {"anions_around": 4.0, "median_bond_angstrom": 1.524}}, "largest_force_left_ev_angstrom": 0.042, "structure_from_learned_potential": {"lattice_angstrom": [[11.378, 0.0, 0.0], [0.0, 11.378, 0.0], [0.0, 0.0, 11.378]], "sites_fractional": [["O", 0.5405, 0.5319, 0.7385], ["Hf", 0.8203, 0.3982, 0.2606], ["P", 0.4457, 0.8492, 0.7974], ["Hf", 0.9488, 0.3513, 0.5224], ["O", 0.3827, 0.9072, 0.2337], ["O", 0.0494, 0.383, 0.684], ["O", 0.6105, 0.812, 0.5347], ["Hf", 0.9183, 0.9671, 0.4286], ["Hf", 0.2059, 0.0323, 0.8015], ["O", 0.307, 0.1659, 0.8877], ["O", 0.7992, 0.8883, 0.8971], ["O", 0.7306, 0.2499, 0.1934], ["P", 0.1494, 0.1706, 0.4153], ["P", 0.0526, 0.9163, 0.9359], ["O", 0.0974, 0.1801, 0.7717], ["O", 0.8631, 0.0881, 0.8087], ["O", 0.7235, 0.6374, 0.6029], ["O", 0.2136, 0.3554, 0.8291], ["P", 0.1696, 0.5911, 0.2884], ["O", 0.1653, 0.221, 0.2924], ["P", 0.5137, 0.9223, 0.2127], ["Hf", 0.546, 0.1325, 0.7471], ["O", 0.5628, 0.173, 0.9098], ["O", 0.5583, 0.8619, 0.1047], ["O", 0.4289, 0.6723, 0.466], ["O", 0.7738, 0.3614, 0.4477], ["O", 0.5245, 0.3363, 0.1134], ["O", 0.884, 0.0041, 0.6029], ["O", 0.1057, 0.2596, 0.504], ["P", 0.9261, 0.3989, 0.9836], ["O", 0.1911, 0.8145, 0.4441], ["O", 0.819, 0.3246, 0.9609], ["P", 0.8142, 0.5664, 0.6672], ["O", 0.3222, 0.408, 0.1693], ["O", 0.9762, 0.3705, 0.3441], ["O", 0.3224, 0.9036, 0.7922], ["O", 0.6196, 0.0173, 0.451], ["P", 0.4234, 0.4179, 0.0851], ["O", 0.2692, 0.6785, 0.274], ["O", 0.6196, 0.4082, 0.9044], ["O", 0.1892, 0.2807, 0.0408], ["O", 0.3787, 0.9449, 0.4929], ["P", 0.0647, 0.7839, 0.4095], ["O", 0.9016, 0.5121, 0.5816], ["O", 0.3771, 0.367, 0.9588], ["O", 0.8507, 0.6987, 0.1077], ["Hf", 0.3537, 0.7981, 0.3835], ["O", 0.1148, 0.5527, 0.1717], ["O", 0.763, 0.4928, 0.1156], ["Hf", 0.8593, 0.7014, 0.9293], ["O", 0.9702, 0.3724, 0.1109], ["O", 0.8778, 0.2222, 0.6316], ["P", 0.7719, 0.6155, 0.1783], ["O", 0.0149, 0.334, 0.8985], ["O", 0.8303, 0.1067, 0.37], ["O", 0.5569, 0.8476, 0.3286], ["O", 0.5828, 0.2651, 0.4294], ["O", 0.4071, 0.1176, 0.631], ["O", 0.5795, 0.4717, 0.5182], ["P", 0.3223, 0.0492, 0.5517], ["O", 0.9275, 0.5264, 0.951], ["O", 0.7694, 0.8699, 0.3884], ["O", 0.5631, 0.0464, 0.2213], ["O", 0.0734, 0.0624, 0.4158], ["O", 0.1693, 0.9667, 0.9759], ["P", 0.832, 0.1038, 0.6732], ["P", 0.6456, 0.8875, 0.4343], ["P", 0.2706, 0.2846, 0.9369], ["O", 0.0552, 0.9364, 0.8014], ["O", 0.0166, 0.7926, 0.9652], ["Hf", 0.6699, 0.1459, 0.3296], ["O", 0.5308, 0.9534, 0.7845], ["O", 0.2814, 0.1362, 0.4498], ["Hf", 0.555, 0.694, 0.0302], ["O", 0.4582, 0.5441, 0.0587], ["Hf", 0.6619, 0.265, 0.0171], ["O", 0.0694, 0.6511, 0.3674], ["Hf", 0.5449, 0.6464, 0.591], ["O", 0.83, 0.5807, 0.2946], ["O", 0.4561, 0.7836, 0.9141], ["P", 0.8308, 0.0138, 0.9256], ["O", 0.0167, 0.8622, 0.3111], ["O", 0.6408, 0.4397, 0.3072], ["O", 0.6985, 0.1002, 0.6705], ["O", 0.8743, 0.6417, 0.7593], ["O", 0.7492, 0.4565, 0.7304], ["O", 0.9831, 0.8055, 0.5118], ["P", 0.088, 0.3111, 0.7852], ["O", 0.1968, 0.4743, 0.3484], ["O", 0.6879, 0.6735, 0.932], ["O", 0.648, 0.6666, 0.1845], ["P", 0.615, 0.4264, 0.7726], ["P", 0.6353, 0.3913, 0.4307], ["Hf", 0.1389, 0.372, 0.2031], ["O", 0.9563, 0.007, 0.9877], ["O", 0.7543, 0.0888, 0.0003], ["O", 0.4595, 0.7578, 0.7008], ["O", 0.212, 0.0227, 0.6216], ["O", 0.5797, 0.3116, 0.7122]]}, "structure_after_r2scan": {"lattice_angstrom": [[11.714, -0.024, 0.118], [-0.024, 11.103, -0.007], [0.118, -0.007, 11.378]], "sites_fractional": [["O", 0.5418, 0.5368, 0.7421], ["Hf", 0.8242, 0.3978, 0.2551], ["P", 0.4472, 0.8464, 0.7998], ["Hf", 0.9484, 0.3549, 0.5201], ["O", 0.3914, 0.9064, 0.2378], ["O", 0.0428, 0.3908, 0.6881], ["O", 0.6059, 0.8134, 0.5349], ["Hf", 0.9153, 0.9639, 0.4251], ["Hf", 0.2101, 0.0329, 0.806], ["O", 0.3011, 0.1743, 0.8879], ["O", 0.8045, 0.8852, 0.8888], ["O", 0.7307, 0.2501, 0.1873], ["P", 0.1458, 0.1707, 0.4238], ["P", 0.0488, 0.9203, 0.9348], ["O", 0.1082, 0.1833, 0.7605], ["O", 0.8653, 0.0898, 0.8022], ["O", 0.7193, 0.6473, 0.612], ["O", 0.2039, 0.3681, 0.834], ["P", 0.1725, 0.5872, 0.2912], ["O", 0.1622, 0.2129, 0.297], ["P", 0.5189, 0.9209, 0.214], ["Hf", 0.5453, 0.132, 0.7437], ["O", 0.5619, 0.171, 0.9054], ["O", 0.5582, 0.8602, 0.1031], ["O", 0.4294, 0.6708, 0.4677], ["O", 0.7764, 0.3578, 0.4411], ["O", 0.5167, 0.3272, 0.1084], ["O", 0.8724, 0.9977, 0.5984], ["O", 0.105, 0.2701, 0.5057], ["P", 0.9245, 0.3926, 0.9815], ["O", 0.193, 0.8202, 0.442], ["O", 0.8158, 0.3239, 0.9601], ["P", 0.8087, 0.571, 0.6671], ["O", 0.3207, 0.3998, 0.1755], ["O", 0.9761, 0.3682, 0.3394], ["O", 0.3301, 0.9076, 0.8142], ["O", 0.6249, 0.0189, 0.4496], ["P", 0.4189, 0.4139, 0.0902], ["O", 0.2725, 0.6734, 0.2777], ["O", 0.6186, 0.4091, 0.9047], ["O", 0.1826, 0.2869, 0.0417], ["O", 0.383, 0.9479, 0.4909], ["P", 0.0703, 0.7869, 0.4109], ["O", 0.8905, 0.5151, 0.5764], ["O", 0.3684, 0.3764, 0.9606], ["O", 0.8511, 0.7062, 0.1065], ["Hf", 0.3537, 0.7967, 0.3855], ["O", 0.1195, 0.5505, 0.1744], ["O", 0.7673, 0.4947, 0.1125], ["Hf", 0.861, 0.7003, 0.9275], ["O", 0.966, 0.3672, 0.1093], ["O", 0.8783, 0.2213, 0.6236], ["P", 0.7747, 0.6194, 0.1766], ["O", 0.0089, 0.3182, 0.8976], ["O", 0.8312, 0.1027, 0.3605], ["O", 0.5631, 0.8456, 0.3272], ["O", 0.5876, 0.2649, 0.4301], ["O", 0.4012, 0.1196, 0.6364], ["O", 0.5903, 0.4761, 0.5169], ["P", 0.3217, 0.0475, 0.5566], ["O", 0.9325, 0.5229, 0.9475], ["O", 0.7687, 0.8621, 0.3913], ["O", 0.5684, 0.0477, 0.2207], ["O", 0.0666, 0.0638, 0.434], ["O", 0.1587, 0.974, 0.9799], ["P", 0.8289, 0.1029, 0.6694], ["P", 0.6471, 0.8856, 0.4329], ["P", 0.2634, 0.2948, 0.9375], ["O", 0.0597, 0.9385, 0.8009], ["O", 0.0138, 0.7937, 0.9644], ["Hf", 0.6747, 0.1469, 0.326], ["O", 0.5331, 0.9491, 0.7779], ["O", 0.273, 0.1367, 0.46], ["Hf", 0.5624, 0.688, 0.0311], ["O", 0.4592, 0.5431, 0.0699], ["Hf", 0.6586, 0.2634, 0.0141], ["O", 0.0757, 0.6505, 0.3704], ["Hf", 0.5434, 0.6482, 0.5913], ["O", 0.8318, 0.5832, 0.2914], ["O", 0.469, 0.7743, 0.9111], ["P", 0.8317, 0.0141, 0.9189], ["O", 0.0219, 0.8634, 0.3114], ["O", 0.6473, 0.4412, 0.3045], ["O", 0.6995, 0.1051, 0.674], ["O", 0.8741, 0.6419, 0.757], ["O", 0.7451, 0.4576, 0.73], ["O", 0.9886, 0.805, 0.5131], ["P", 0.0863, 0.3144, 0.784], ["O", 0.1933, 0.4672, 0.3513], ["O", 0.695, 0.6679, 0.9347], ["O", 0.6536, 0.6691, 0.1847], ["P", 0.6145, 0.4291, 0.7729], ["P", 0.6421, 0.3923, 0.4279], ["Hf", 0.1325, 0.3656, 0.206], ["O", 0.9509, 0.0119, 0.9828], ["O", 0.7508, 0.0866, 0.9919], ["O", 0.4466, 0.7575, 0.6978], ["O", 0.2188, 0.0057, 0.6283], ["O", 0.5775, 0.3141, 0.7105]]}, "run_times": ["r²SCAN and HSE06 on the channel's crystal in our DFT code (8 atoms): 8 s on 16 vCPUs (Intel Xeon).", "melt, quench and vibrations of the glass with PET-MAD, 6 runs (99 atoms): 1,644 to 2,021 s each on 4 vCPUs (AMD EPYC).", "r²SCAN relaxation of the glass in our DFT code, 6 runs (99 atoms): 142 to 767 s each on 16 vCPUs (AMD EPYC, Intel Xeon).", "levels of the glass in our DFT code, once with HSE06 and twice with dielectric-dependent PBE0, 6 runs (99 atoms): 315 to 812 s each on 16 vCPUs (AMD EPYC, Intel Xeon).", "melt and quench of the insulator on the channel with PET-MAD, 10 runs (279 atoms): 966 to 2,751 s each on 16 vCPUs (AMD EPYC, Intel Xeon).", "r²SCAN relaxation of the stack in our DFT code, 10 runs (375 atoms): 264 to 653 s each on 16 vCPUs (AMD EPYC, Intel Xeon)."]}